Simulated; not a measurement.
{"formula": "LaRhSi2", "space_group": "Cmcm", "property": "surface energy and work function", "of": {"face": "(0 1 0)", "terminations": ["Rh, with 2 Si at 1.17 Å beneath it as cut", "La, with Si at 1.11 Å beneath it as cut"]}, "method": {"name": "r²SCAN on a slab", "program": "dft", "known_error": "In our r²SCAN tests, work functions were 0.2 eV too low on average and up to 0.7 (37 faces of 16 crystals), and five elements' mean surface energies within 21% of measurement; compounds' are untested."}, "notes": ["The surface stress is rough: in our test on one face of a metal, it went from 0.8 to 1.9 N/m with the mesh and the thickness.", "The slab's two sides differ, so its energy and stress are their means, and any pair of numbers is in the order of the terminations.", "The slab is bare and stoichiometric. A learned potential (PET-OMat) chose its cut and starting positions, from which r²SCAN relaxed it, with its middle held. A reconstruction may have been missed, and no other thickness was tried."], "structure": {"cell": {"a": 4.339, "b": 16.95, "c": 4.205}, "sites": [["La", "4c", 0, 0.1058, 0.25], ["Rh", "4c", 0, 0.3192, 0.25], ["Si", "4c", 0, 0.4598, 0.25], ["Si", "4c", 0, 0.7505, 0.25]], "relaxed_in": "r²SCAN", "starting_structure": "a calculated one from the Open Quantum Materials Database", "slab": {"atoms": 16, "thickness_A": 17.0, "surface_cell": {"a": 4.2, "b": 4.34, "gamma": 90.0}}}, "values": {"mean_surface_energy_J_per_m2": 1.56, "work_function_eV": [4.44, 2.24], "mean_tensile_surface_stress_averaged_over_directions_N_per_m": -0.8, "outer_atoms_move_out_from_slab_middle_A": [{"Rh": -0.62}, {"La": -0.26}]}, "ground_state": {"method": "r²SCAN", "program": "dft", "energy_above_hull_meV_per_atom": 5, "magnetic_order": "none"}, "notes_on_the_results": {"notes": ["The cut breaks 21.9 La–Rh (3.28 Å), 21.9 La–Si (3.22 to 3.28 Å) and 5.5 Rh–Si (2.38 Å) bonds per nm², for the two new faces together.", "Another cut of this face gives 1.66 J/m², as the mean of its two sides.", "Another cut of this face gives 1.57 J/m², as the mean of its two sides."]}, "run_times": {"this_property": ["The learned potential PET-OMat, first guess at the structure, which DFT may not use (8 atoms): 7 s on 4 vCPUs (AMD EPYC).", "The learned potential PET-OMat, screening and relaxations of candidate slabs, 4 runs (at most 112 atoms): from 17 s (1 face) to 2.8 min (13 faces) on 16 vCPUs (Intel Xeon), summing to 4.2 min.", "r²SCAN relaxation in a fixed cell, 5 runs (cell with vacuum): from 26 s (24 atoms, 45 k-points, 6 steps) to 45 s (32 atoms, 36 k-points, 5 steps) on 16 vCPUs (AMD EPYC), summing to 2.9 min.", "r²SCAN single point, 9 runs: from 20 s (8 atoms, 1,456 k-points) to 42 s (32 atoms, 81 k-points, cell with vacuum) on 16 vCPUs (AMD EPYC), summing to 4.2 min.", "Together these used 3.0 vCPU-hours.", "These runs were for 5 cuts of its faces together."]}}